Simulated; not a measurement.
{"formula": "Rb3Cu2PdCl9", "space_group": "P-3m1", "property": "band gap", "method": {"name": "HSE06, without phonons or spin–orbit coupling", "program": "The DFT code, with its own PAW data", "known_error": "In our one test on a magnet of a 4d or 5d metal HSE06's gap was about 2 eV wider than the measured one, and in 44 magnetic insulators of 3d metals it missed by 0.7 eV on average."}, "notes": ["The remaining notes are on the crystal's structure and ground state.", "r²SCAN binds monovalent Cu in halides too weakly against divalent Cu and the metal, by 0.3 to 0.5 eV for each Cu atom in our tests against measurement. So it makes the real CuCl, CuBr and CuI unstable, and halides with less Cu too stable.", "Without a U, r²SCAN can turn an insulating oxide or halide with moments into a metal.", "r²SCAN can give a metal moments that are too large, or that the real one lacks, and can choose the wrong order."], "values": {"band_gap_eV": 0.13, "gap_type": null, "least_direct_gap_eV": null, "sizes_of_the_largest_moments_within_atomic_spheres_μB": {"Pd": 1.05, "Cu": 0.54}}, "structure": {"cell": {"a": 6.915, "c": 8.449}, "sites": [["Rb", "1a", 0, 0, 0], ["Rb", "2d", "1/3", "2/3", 0.3289], ["Cu", "2d", "1/3", "2/3", 0.8391], ["Pd", "1b", 0, 0, 0.5], ["Cl", "3e", 0.5, 0, 0], ["Cl", "6i", 0.1674, 0.8326, 0.667]], "relaxed_in": "r²SCAN", "starting_structure": "a calculated one from the Alexandria database"}, "ground_state": {"method": "r²SCAN", "program": "dft", "energy_above_hull_meV_per_atom": 7, "band_gap_eV": 0.0, "magnetic_order": "ferrimagnetic"}, "notes_on_the_results": {"notes": ["The band edges were sought over the whole zone, but the least direct gap wasn't.", "HSE06's state is the lowest that the DFT code found in a search among other orbitals, spin states and valences, in the ground state's cell and magnetic order.", "It lies 5.9 meV per atom below the state that HSE06 reaches without a search, which has no gap.", "Its electrons have less symmetry than the structure, which wasn't relaxed in that state.", "A distortion would probably widen the gap.", "The search can miss a lower state, and doesn't try orders of the charges or orbitals that need a larger cell.", "The gap is from a k-mesh of 64 points, and changes by under 1% on one of 216."]}, "run_times": {"this_property": ["HSE06 single point (15 atoms, 4×4×4 k-mesh, spin-polarised): 78 s on 16 vCPUs (Intel Xeon).", "HSE06 search for a lower state of the electrons (15 atoms, 4×4×4 k-mesh, spin-polarised): 10 min on 16 vCPUs (Intel Xeon).", "HSE06 single point with a search for the band edges (15 atoms, 4×4×4 k-mesh, spin-polarised): 2.0 min on 16 vCPUs (Intel Xeon).", "HSE06 single point with a search for the band edges, on a denser k-mesh (15 atoms, 6×6×6 k-mesh, spin-polarised): 6.1 min on 16 vCPUs (Intel Xeon).", "Together these used 5.2 vCPU-hours."]}}